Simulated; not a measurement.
{"formula": "LiLaS2", "space_group": "P2_1/c", "property": "lattice thermal conductivity", "of": {"temperature_K": 300}, "method": {"name": "the phonons' Boltzmann equation with three-phonon, four-phonon and isotope scattering, and wave-like tunnelling between branches, on forces from r²SCAN", "program": "The DFT code, phono3py 4.13 and FourPhonon 1.3, with our own scripts for the force constants", "known_error": "In our test of r²SCAN near 300 K on 7 crystals with such strongly damped phonons, it was typically a factor of 1.4 from the measured value, and mostly too low."}, "notes": ["The crystal is taken as perfectly ordered, and any mixing of its elements on one kind of site, as in a solid solution, would usually lower the conductivity, and greatly if their masses differ widely.", "The conductivity is a mean over directions, for the perfect lattice as it is at 0 K, whether or not that survives to this temperature.", "The force constants were fitted to the forces in 86 randomly displaced supercells, with Born charges found by perturbation theory with r²SCAN.", "The strongest bonds set the cubic forces' share, which says little of a loosely held atom.", "The carriers' medians are weighted by the heat that each mode carries, and that of the free path needn't be the product of the other two. These medians follow whichever modes still carry the heat, so more scattering can raise them.", "Branches are counted from the lowest at each wavevector.", "The phonons' mesh has 441 wavevectors, and a listed mode's share of the heat is that of all its equivalent wavevectors together. The modes nearest Γ also stand for the longer waves that the mesh misses, so their shares, and those of the lowest frequencies, depend on the mesh.", "Tunnelling between branches is in the conductivity, and is left out of the shares of the heat and of the medians.", "An element's sites are numbered in the order in which the structure lists them.", "Wavevectors q are in the reciprocal axes of the conventional cell.", "The remaining notes are on the crystal's structure and ground state.", "The gap in r²SCAN is typically 20 to 30% too narrow, by our tests."], "caution": "Some of these results are doubtful; see the notes after them.", "structure": {"cell": {"a": 6.944, "b": 7.384, "c": 7.005, "beta": 101.81}, "sites": [["Li", "4e", 0.1737, 0.1415, 0.1848], ["La", "4e", 0.297, 0.5671, 0.1953], ["S", "4e", 0.0716, 0.6339, 0.7996], ["S", "4e", 0.4152, 0.2375, 0.986]], "relaxed_in": "r²SCAN", "starting_structure": "a calculated one from the Alexandria database"}, "values": {"conductivity_W_per_m_K": 1.6, "conductivity_by_axis_W_per_m_K": {"a": 1.8, "b": 1.7, "c": 1.4}, "principal_conductivities_W_per_m_K": [1.4, 1.7, 1.8], "isotopically_pure_conductivity_W_per_m_K": 1.6, "conductivity_in_100_nm_grains_W_per_m_K": 1.2, "conductivity_by_axis_within_one_100_nm_grain_W_per_m_K": {"a": 1.3, "b": 1.2, "c": 1.2}, "frequency_below_which_heat_is_carried_in_100_nm_grains_cm-1": {"50%": 49, "90%": 111}, "percent_of_heat_by_the_lowest_three_branches_in_100_nm_grains": 80, "lattice_thermal_diffusivity_mm2_per_s": 0.95, "isochoric_heat_capacity_MJ_per_m3_K": 1.7, "heat_carriers": {"median_free_path_nm": 24, "median_speed_km_per_s": 2.7, "median_lifetime_ps": 9.1, "percent_of_heat_capacity_that_carries_half_the_heat": 0.47}, "frequency_below_which_heat_is_carried_cm-1": {"50%": 41, "90%": 88}, "percent_of_heat_by_frequency_cm-1": {"0 to 20": 7, "20 to 40": 41, "40 to 60": 26, "60 to 80": 13, "80 to 100": 4, "100 to 120": 2, "120 to 140": 0, "140 to 160": 1, "160 to 180": 1, "over 180": 4}, "percent_of_heat_by_branch": {"1": 24, "2": 34, "3": 27, "4": 3, "5": 2, "6": 1, "7 to 48": 10}, "modes_that_carry_the_most_heat": [{"branch": 3, "at": "q = (0, 1/7, 0)", "equivalent_wavevectors": 2, "frequency_cm-1": 36, "speed_km_per_s": 5.4, "lifetime_ps": 22, "percent_of_heat": 4.9}, {"branch": 3, "at": "q = (1/9, 0, 0)", "equivalent_wavevectors": 2, "frequency_cm-1": 28, "speed_km_per_s": 5.0, "lifetime_ps": 27, "percent_of_heat": 4.0}, {"branch": 2, "at": "q = (1/9, 1/7, 0)", "equivalent_wavevectors": 4, "frequency_cm-1": 26, "speed_km_per_s": 2.9, "lifetime_ps": 37, "percent_of_heat": 3.8}, {"branch": 3, "at": "q = (1/9, 1/7, 0)", "equivalent_wavevectors": 4, "frequency_cm-1": 46, "speed_km_per_s": 5.2, "lifetime_ps": 9.3, "percent_of_heat": 3.0}, {"branch": 2, "at": "q = (1/9, 0, 0)", "equivalent_wavevectors": 2, "frequency_cm-1": 17, "speed_km_per_s": 3.1, "lifetime_ps": 46, "percent_of_heat": 2.6}, {"branch": 2, "at": "q = (0, 1/7, 1/7)", "equivalent_wavevectors": 4, "frequency_cm-1": 28, "speed_km_per_s": 3.0, "lifetime_ps": 20, "percent_of_heat": 2.3}, {"branch": 2, "at": "q = (0, 1/7, 0)", "equivalent_wavevectors": 2, "frequency_cm-1": 21, "speed_km_per_s": 3.1, "lifetime_ps": 29, "percent_of_heat": 2.2}, {"branch": 1, "at": "q = (1/9, 1/7, −1/7)", "equivalent_wavevectors": 4, "frequency_cm-1": 27, "speed_km_per_s": 2.5, "lifetime_ps": 28, "percent_of_heat": 2.1}], "heat_capacity_weighted_anharmonic_linewidth_percent_of_frequency": 6.6, "cubic_forces_at_classical_thermal_displacements_percent_of_harmonic": 19, "four_phonon_percent_of_heat_carrying_phonons_scattering": 7, "tunnelling_percent_of_conductivity": 17}, "ground_state": {"method": "r²SCAN", "program": "dft", "energy_above_hull_meV_per_atom": 0, "magnetic_order": "none"}, "notes_on_the_results": {"notes": ["The direction of the lowest principal value lies 7° from the normal to a and b.", "The conductivity would be 7% higher without four-phonon scattering, and unchanged in the relaxation-time approximation.", "Our own correction for the longest sound waves, which phono3py's mesh samples poorly, gives 14% of the conductivity.", "The grains' walls are taken to scatter every phonon. The conductivity in grains includes 0.28 W/(m K) of tunnelling, which was calculated again with the walls' scattering added to the modes' widths. The values by axis within one grain include tunnelling.", "Tunnelling isn't calculated again for the mean values without four-phonon scattering and with one isotope of each element, but is held at 0.28 W/(m K).", "By the fitted force constants, the lowest optical mode at Γ is 85 cm⁻¹, moving the atoms mostly along c, with 85% of its kinetic energy on La and 11% on S (10% on S1); and the lowest mode of the waves that double the cell, at q = (1/2, 0, 0), is 44 cm⁻¹, moving the atoms mostly along c, with 70% of its kinetic energy on La and 23% on S (16% on S2). A mode can be low because its atoms are heavy, so these shares needn't show which atom is held most loosely.", "At 300 K its phonons are strongly damped. Heat then also shifts their frequencies, which is left out, and can change the value by a third or more.", "A separate calculation of its harmonic spectrum, by frozen waves, found no imaginary mode at its own wavevectors."]}, "run_times": {"this_property": ["Drawing of randomly displaced supercells: 2 s on 4 vCPUs (AMD EPYC).", "r²SCAN single point, 90 runs: from 5 s (48 atoms, 6 k-points) to 41 s (80 atoms, 9 k-points) on 16 vCPUs, summing to 22 min.", "r²SCAN DFPT permittivity and Born charges with their ground state (16 atoms, 40 k-points, further k-points of its own for the field's response): 22 s on 16 vCPUs (AMD EPYC).", "phono3py and FourPhonon, phonon Boltzmann transport with three-phonon scattering and randomly sampled four-phonon processes, after a fit of force constants to given forces (16 atoms, 441 three-phonon q-points): 4.9 min on 16 vCPUs (Intel Xeon).", "Together these used 7.3 vCPU-hours."]}}